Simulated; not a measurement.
{"formula": "Er6MnBi2", "space_group": "P-62m", "property": "plasma frequency and Fermi velocity", "method": {"name": "r²SCAN+rVV10", "program": "Our DFT code and BoltzTraP2 26.3.1", "known_error": "In our tests on 28 metals, its plasma frequencies missed the measured ones by 13% in the median and were mostly too high, most of all in the magnets Fe and FeSn, at 1.7 and 2.6 times the measured."}, "notes": ["BoltzTraP2 interpolated the bands from 80 irreducible k-points. The sums over the Fermi surface are at 300 K, without spin–orbit coupling. The plasma frequency is Drude's, unscreened. All electrons are taken to have one mean free path λ, which isn't calculated. Correlations that make electrons heavier are left out.", "These are the figures of the magnetic order that is given, and can change much with that order.", "The remaining notes are on the crystal's structure and ground state.", "Er is calculated as trivalent, with its 4f electrons held in the core, so their moment and levels are left out. Its PAW file is pslibrary's, regenerated with an added f projector that was set by agreement with VASP.", "The ground state's values with spin–orbit coupling are our DFT code's without it, plus the changes that VASP finds in r²SCAN, since our DFT code can't add it with our PAW files that hold 4f electrons in the core.", "r²SCAN+rVV10 can give a metal moments that are too large, or that the real one lacks, and can choose the wrong order."], "values": {"plasma_frequency_eV": 1.61, "rms_fermi_velocity_1e5_m_per_s": 2.7, "resistivity_times_mean_free_path_1e-16_ohm_m2": 57.2, "lowest_plasma_frequency_eV": 1.3, "highest_plasma_frequency_eV": 2.09, "resistivity_times_mean_free_path_along_best_axis_1e-16_ohm_m2": 37.0, "resistivity_times_mean_free_path_along_worst_axis_1e-16_ohm_m2": 78.6, "spin_polarisation_of_current_percent": 50}, "structure": {"cell": {"a": 8.113, "c": 4.307}, "sites": [["Er", "3f", 0.3975, 0, 0], ["Er", "3g", 0.7635, 0, 0.5], ["Mn", "1a", 0, 0, 0], ["Bi", "2d", "1/3", "2/3", 0.5]], "relaxed_in": "r²SCAN+rVV10", "starting_structure": "a calculated one from the Materials Project"}, "ground_state": {"method": "r²SCAN+rVV10", "program": "our DFT code", "energy_above_hull_meV_per_atom": 0, "magnetic_order_without_4f_moments": "ferrimagnetic"}, "notes_on_the_results": {"notes": ["The plasma frequency is 1.30 eV in the ab plane and 2.09 along c, with a root mean square of 1.61.", "The resistivity times λ is 78.6 × 10⁻¹⁶ Ω m² in the ab plane and 37.0 along c, with a harmonic mean of 57.2.", "The mean plasma frequency is 1.39 eV for the majority spin and 0.80 eV for the minority spin, which add in squares. In these sums the two spins have 0.16 and 0.21 states per eV and atom, with root-mean-square velocities of 3.59 and 1.78 × 10⁵ m/s. With one relaxation time, the current's spin polarisation is 50%, in favour of the majority spin."]}, "run_times": {"this_property": ["Our DFT code, r²SCAN+rVV10 single point with band energies, 3 runs (9 atoms, 432 k-points, spin-polarised): from 24 s (bands at 42 k-points) to 73 s (bands at 320 k-points) on 16 vCPUs (AMD EPYC), summing to 2.2 min.", "BoltzTraP2, band interpolation and Boltzmann transport, 2 runs (9 atoms, 10 bands): 4 s (80 irreducible k-points) and 5 s (42 irreducible k-points) on 4 vCPUs (Intel Xeon).", "Together these used 37 vCPU-minutes."]}}